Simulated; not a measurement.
{"material": "amorphous SiO₂/largely crystalline HfO₂ with an oxide layer of 75% Ce and 25% Sr", "family": "dipole layers between amorphous silica and largely crystalline hafnia", "design": {"dopant": "Sr", "codopant": "Ce", "share": 75}, "added_cations_1e14_per_cm2": {"Ce": 5.44, "Sr": 1.81}, "method": "Learned potentials made this structure. NEP89 quenched the two films, and PET-MAD relaxed them, and then, with every mass set to 25 u, melted the middle of the stack at 5000 K, held it at 3200 K for 4.5 ps, cooled it to 1400 K in 9 ps and then to 100 K, and relaxed it. r²SCAN at 500 eV (PAW, Γ point, dipole correction) then relaxed it for up to 12 steps, towards 0.12 eV/Å. Atoms tagged 0 stayed where the potentials put them, and those tagged 2 moved as one body. The undoped stacks' and crystalline oxides' values were calculated beforehand in the DFT code, with the same PAW files. A threshold shift is the vacuum step of a blank, which is the same stack with a layer of HfO₂, less this stack's.", "check_against_measurements": "This method missed its check: for six elements, differences between mean shifts were 0.32 V off, where 0.25 was allowed and predicting no change gives 0.44. That supports a large change's direction, and not its size. The other quantities are unchecked. No measured shift was compared for Ce. Measured with Sr alone, in other stacks: the most negative of five caps of unknown dose (Kirsch et al., Applied Physics Letters, 2008), whose shifts were 0.25 to 0.6 V in size (Sivasubramani et al., VLSI Symposium 2007).", "limits": "There is no silicon channel, gate metal or fixed charge, and the layer was put at the interface by hand. The potentials have no explicit long-range electrostatics. PET-MAD's energies favour large dipoles more than r²SCAN's do, so it probably exaggerates differences between layers. The slab's free faces can set its gap. The melt's height is fixed by an assumed volume for each oxide, which the added thickness mostly repeats.", "note": "This is one small glass. Its step scatters from glass to glass by 0.6 to 1.2 V, depending on the layer, so only the mean of many is a prediction. A state's shares are as the DFT code divides it among the atoms, and another division would give other shares.", "zero_of_the_shifts": "The blank only adds HfO₂ to HfO₂, which should shift nothing, yet its vacuum step lies 0.26 ± 0.05 V from that of the stack with no layer, for an unknown cause. So the zero of these shifts is unsure by about that much, and those from the blank were mostly more negative than the measured ones.", "threshold_shift_of_all_cells_V": {"mean": -0.599, "standard_error": 0.063, "cells": 122, "mean_from_the_stack_with_no_layer": -0.347}, "r2SCAN": {"vacuum_step_hafnia_less_silica_eV": -0.561, "slab_gap_eV": 1.117, "highest_filled_state_shares": {"O": 0.9, "Si": 0.0, "Hf": 0.04, "Sr": 0.0, "Ce": 0.06}, "lowest_empty_state_shares": {"O": 0.03, "Si": 0.0, "Hf": 0.0, "Sr": 0.0, "Ce": 0.96}, "threshold_shift_V": -1.141, "largest_force_left_eV_per_angstrom": 0.077, "dopants": {"Ce": {"effective_coordination_number": 4.15, "oxygen_bond_angstrom": 2.166, "share_of_its_oxygens_on_Si": 0.52, "share_of_its_oxygens_on_Hf": 0.52}, "Sr": {"effective_coordination_number": 5.91, "oxygen_bond_angstrom": 2.541, "share_of_its_oxygens_on_Si": 0.69, "share_of_its_oxygens_on_Hf": 0.46}}, "Si_O_Si_bridges": 39, "oxygens_on_one_Si": 18, "O_O_bonds": 0}, "structure_from_the_learned_potentials": {"cell_angstrom": [10.5, 10.5, 29.0], "elements": "O O O O O Si Si Si Si O Si Si O O O O O O O O Si Si O O Si Si O O O O Si O O Si Si O O Si O O Si Si Si Si O Si O O O O O O Si Si O O O Si O O O O O Si O O O O O Si O O Hf O Hf Hf Hf Hf O O O O O O O O O O O Hf O O O O O O O O O O O O O O Hf Hf Hf O O O O O Hf Hf Hf O O O O O Hf Hf Hf Hf Hf Hf O Hf O Hf Hf O O O O O Hf Hf O O Hf O O O Sr Sr Ce O Ce O O O O Ce O O O O Ce Ce O Ce O O O O", "tags": "0110100111100100111001010110001111000011111110111000011100000000001110012211112111212112212221211212122112122121212112121221222211221111212221121111111111111111111111", "positions_angstrom": [[1.5, 6.109, 8.4], [8.673, 3.713, 12.356], [9.008, 0.716, 16.093], [9.453, 1.032, 5.073], [0.249, 8.058, 14.165], [4.208, 8.184, 6.078], [9.647, 2.476, 5.868], [9.538, 8.345, 13.069], [5.762, 0.506, 15.204], [1.972, 9.695, 12.978], [7.447, 4.154, 9.377], [3.072, 6.487, 8.266], [7.533, 4.379, 7.769], [6.713, 5.404, 12.951], [8.498, 3.562, 5.454], [2.8, 2.696, 7.392], [2.095, 1.511, 9.601], [6.252, 2.835, 12.685], [3.641, 9.697, 10.551], [9.347, 2.106, 7.431], [7.524, 4.675, 6.183], [8.566, 6.828, 10.854], [7.769, 8.031, 7.511], [7.183, 7.662, 10.83], [6.704, 9.218, 7.541], [0.372, 7.289, 8.7], [8.337, 9.015, 13.909], [3.265, 4.152, 5.308], [8.193, 6.123, 5.798], [9.105, 8.671, 5.271], [7.353, 3.93, 13.266], [7.854, 3.817, 14.774], [9.671, 0.657, 9.442], [6.504, 1.277, 12.257], [9.963, 10.041, 5.584], [0.976, 9.902, 5.065], [5.645, 8.907, 6.356], [2.952, 1.328, 8.256], [6.068, 0.418, 13.57], [0.02, 2.242, 11.292], [7.358, 8.461, 15.11], [1.622, 8.949, 14.364], [8.932, 2.413, 11.427], [5.601, 6.339, 13.725], [7.966, 5.406, 10.296], [2.338, 2.895, 5.835], [8.093, 1.15, 11.976], [3.71, 6.628, 9.729], [5.889, 4.202, 9.788], [3.351, 7.867, 7.431], [0.69, 3.065, 5.703], [9.98, 10.101, 7.206], [4.397, 5.188, 5.946], [4.904, 10.309, 9.78], [5.872, 9.233, 8.975], [6.111, 7.8, 14.233], [5.934, 4.643, 5.743], [2.359, 10.478, 5.68], [3.961, 5.355, 7.514], [3.424, 9.337, 5.258], [2.252, 0.192, 7.312], [2.692, 1.472, 5.085], [4.458, 0.77, 8.52], [8.807, 7.499, 6.404], [10.143, 7.243, 7.268], [4.354, 6.725, 5.331], [4.246, 10.435, 15.249], [9.791, 7.065, 9.86], [8.292, 2.861, 9.93], [9.003, 0.622, 7.988], [7.481, 0.161, 7.558], [1.128, 8.629, 9.218], [3.883, 4.884, 23.507], [5.033, 3.133, 23.931], [8.627, 1.452, 19.999], [7.473, 4.628, 19.602], [0.188, 0.276, 17.098], [2.435, 8.206, 19.712], [10.283, 3.143, 23.935], [7.708, 1.184, 18.269], [1.077, 6.675, 20.241], [1.454, 3.347, 20.299], [2.591, 3.141, 23.882], [2.248, 0.468, 17.844], [5.354, 4.884, 22.118], [0.1, 1.44, 18.868], [10.007, 9.041, 17.978], [5.352, 8.386, 22.115], [10.28, 10.142, 23.93], [5.331, 7.192, 18.816], [7.838, 10.14, 23.881], [7.88, 8.39, 21.924], [5.354, 1.388, 22.112], [9.07, 6.1, 19.24], [2.588, 10.138, 23.878], [6.968, 3.818, 17.766], [2.209, 7.963, 17.716], [2.632, 1.393, 21.923], [1.531, 5.358, 15.538], [2.63, 8.392, 21.918], [1.705, 10.047, 20.306], [5.03, 10.137, 23.928], [5.028, 6.635, 23.93], [4.907, 5.485, 14.872], [1.47, 3.743, 16.631], [1.218, 10.143, 22.405], [5.054, 2.87, 17.53], [7.881, 4.889, 21.926], [10.279, 6.639, 23.931], [6.68, 9.794, 15.887], [7.836, 6.643, 23.881], [4.778, 5.15, 18.359], [6.472, 3.137, 22.406], [0.128, 4.849, 19.43], [1.222, 3.143, 22.407], [3.741, 2.743, 19.227], [6.574, 6.383, 20.232], [7.883, 1.392, 21.924], [4.307, 9.058, 18.976], [7.84, 3.14, 23.882], [3.378, 9.541, 16.879], [3.881, 8.386, 23.504], [9.131, 8.39, 23.509], [3.316, 4.669, 19.814], [6.468, 6.636, 22.406], [9.134, 4.889, 23.51], [2.587, 6.642, 23.874], [3.886, 1.386, 23.506], [2.003, 4.955, 18.362], [2.034, 1.408, 19.62], [6.469, 10.138, 22.405], [0.103, 8.392, 22.119], [0.501, 2.169, 16.116], [6.606, 3.044, 20.342], [6.988, 8.361, 18.49], [9.155, 6.914, 12.374], [9.135, 1.392, 23.51], [6.298, 10.238, 18.469], [0.104, 1.395, 22.119], [2.632, 4.886, 21.921], [1.217, 6.64, 22.402], [1.433, 9.854, 15.719], [4.813, 0.799, 17.697], [0.102, 4.891, 22.117], [10.219, 6.92, 16.523], [4.32, 9.182, 12.898], [8.924, 8.365, 19.752], [10.045, 4.513, 8.628], [3.43, 6.172, 16.224], [3.506, 3.506, 16.504], [9.435, 10.188, 20.435], [6.759, 10.379, 20.327], [6.114, 1.95, 15.843], [5.57, 6.208, 10.585], [3.776, 6.711, 20.08], [8.06, 7.407, 16.017], [4.738, 7.718, 16.886], [10.192, 4.386, 17.499], [8.494, 2.656, 16.436], [0.348, 3.007, 9.22], [10.037, 9.31, 11.872], [1.11, 10.105, 10.743], [2.885, 8.055, 14.908], [9.181, 3.483, 19.929], [4.625, 6.744, 12.486], [5.718, 0.657, 10.972]]}, "structure_after_r2SCAN": {"cell_angstrom": [10.5, 10.5, 29.0], "elements": "O O O O O Si Si Si Si O Si Si O O O O O O O O Si Si O O Si Si O O O O Si O O Si Si O O Si O O Si Si Si Si O Si O O O O O O Si Si O O O Si O O O O O Si O O O O O Si O O Hf O Hf Hf Hf Hf O O O O O O O O O O O Hf O O O O O O O O O O O O O O Hf Hf Hf O O O O O Hf Hf Hf O O O O O Hf Hf Hf Hf Hf Hf O Hf O Hf Hf O O O O O Hf Hf O O Hf O O O Sr Sr Ce O Ce O O O O Ce O O O O Ce Ce O Ce O O O O", "tags": "0110100111100100111001010110001111000011111110111000011100000000001110012211112111212112212221211212122112122121212112121221222211221111212221121111111111111111111111", "positions_angstrom": [[1.5, 6.109, 8.4], [8.522, 3.574, 12.354], [8.688, 0.431, 16.069], [9.453, 1.032, 5.073], [-0.014, 7.91, 14.099], [4.208, 8.184, 6.078], [9.647, 2.476, 5.868], [9.299, 8.24, 13.001], [5.467, 0.262, 15.15], [1.774, 9.503, 12.912], [7.409, 4.017, 9.347], [3.072, 6.487, 8.266], [7.533, 4.379, 7.769], [6.547, 5.231, 12.953], [8.498, 3.562, 5.454], [2.8, 2.696, 7.392], [2.07, 1.479, 9.593], [6.093, 2.676, 12.671], [3.553, 9.638, 10.484], [9.347, 2.106, 7.431], [7.524, 4.675, 6.183], [8.433, 6.713, 10.771], [7.769, 8.031, 7.511], [7.016, 7.491, 10.708], [6.704, 9.218, 7.541], [0.325, 7.233, 8.716], [8.06, 8.857, 13.827], [3.265, 4.152, 5.308], [8.193, 6.123, 5.798], [9.105, 8.671, 5.271], [7.196, 3.755, 13.266], [7.642, 3.586, 14.777], [9.649, 0.586, 9.448], [6.374, 1.121, 12.265], [9.963, 10.041, 5.584], [0.976, 9.902, 5.065], [5.645, 8.907, 6.356], [2.952, 1.328, 8.256], [5.858, 0.234, 13.528], [-0.079, 2.103, 11.348], [7.103, 8.264, 15.032], [1.394, 8.732, 14.283], [8.826, 2.276, 11.435], [5.374, 6.108, 13.712], [7.881, 5.248, 10.304], [2.338, 2.895, 5.835], [7.976, 1.026, 12.009], [3.696, 6.595, 9.736], [5.838, 3.999, 9.715], [3.351, 7.867, 7.431], [0.69, 3.065, 5.703], [9.98, 10.101, 7.206], [4.397, 5.188, 5.946], [4.84, 10.241, 9.746], [5.847, 9.215, 8.946], [5.856, 7.592, 14.166], [5.934, 4.643, 5.743], [2.359, 10.478, 5.68], [3.961, 5.355, 7.514], [3.424, 9.337, 5.258], [2.252, 0.192, 7.312], [2.692, 1.472, 5.085], [4.458, 0.77, 8.52], [8.807, 7.499, 6.404], [10.143, 7.243, 7.268], [4.354, 6.725, 5.331], [3.963, 10.156, 15.127], [9.672, 6.982, 9.804], [8.239, 2.722, 9.909], [9.003, 0.622, 7.988], [7.481, 0.161, 7.558], [1.031, 8.578, 9.278], [3.42, 4.553, 23.421], [4.57, 2.802, 23.846], [8.173, 1.137, 19.93], [7.031, 4.326, 19.545], [-0.137, -0.049, 17.042], [2.003, 7.902, 19.604], [9.82, 2.812, 23.85], [7.277, 0.868, 18.198], [0.606, 6.379, 20.128], [1.013, 3.028, 20.212], [2.128, 2.81, 23.796], [1.883, 0.134, 17.829], [4.891, 4.553, 22.032], [-0.33, 1.112, 18.779], [9.72, 8.701, 17.921], [4.89, 8.055, 22.029], [9.817, 9.811, 23.845], [4.915, 6.889, 18.783], [7.375, 9.809, 23.795], [7.417, 8.059, 21.838], [4.891, 1.056, 22.027], [8.631, 5.744, 19.149], [2.126, 9.806, 23.792], [6.6, 3.523, 17.698], [1.879, 7.64, 17.584], [2.17, 1.062, 21.837], [1.228, 5.063, 15.44], [2.168, 8.06, 21.833], [1.237, 9.712, 20.228], [4.568, 9.805, 23.842], [4.565, 6.303, 23.844], [4.677, 5.246, 14.842], [1.157, 3.452, 16.55], [0.756, 9.812, 22.319], [4.697, 2.574, 17.494], [7.419, 4.558, 21.84], [9.816, 6.308, 23.846], [6.384, 9.55, 15.831], [7.374, 6.312, 23.795], [4.425, 4.823, 18.346], [6.009, 2.806, 22.32], [-0.288, 4.518, 19.324], [0.759, 2.812, 22.321], [3.321, 2.405, 19.144], [6.146, 6.079, 20.181], [7.42, 1.061, 21.839], [3.893, 8.742, 18.939], [7.378, 2.809, 23.797], [3.073, 9.305, 16.808], [3.418, 8.055, 23.418], [8.668, 8.058, 23.423], [2.914, 4.336, 19.756], [6.005, 6.305, 22.321], [8.672, 4.558, 23.424], [2.124, 6.31, 23.788], [3.424, 1.055, 23.421], [1.622, 4.633, 18.289], [1.601, 1.083, 19.571], [6.007, 9.807, 22.32], [-0.36, 8.06, 22.033], [0.222, 1.85, 16.076], [6.155, 2.719, 20.246], [6.61, 8.035, 18.463], [8.967, 6.802, 12.302], [8.672, 1.061, 23.424], [5.904, 9.904, 18.401], [-0.358, 1.064, 22.033], [2.169, 4.555, 21.835], [0.754, 6.309, 22.317], [1.205, 9.619, 15.644], [4.421, 0.447, 17.571], [-0.36, 4.559, 22.031], [9.944, 6.644, 16.433], [4.128, 8.948, 12.794], [8.56, 7.991, 19.681], [10.045, 4.497, 8.77], [3.104, 5.926, 16.119], [3.191, 3.252, 16.439], [8.956, 9.853, 20.333], [6.26, 10.092, 20.255], [5.777, 1.703, 15.81], [5.47, 5.948, 10.619], [3.316, 6.385, 19.987], [7.813, 7.195, 15.909], [4.412, 7.459, 16.831], [9.838, 4.077, 17.384], [8.185, 2.379, 16.465], [0.331, 2.961, 9.294], [9.834, 9.227, 11.84], [0.965, 10.072, 10.767], [2.611, 7.764, 14.766], [8.742, 3.152, 19.797], [4.41, 6.47, 12.451], [5.645, 0.554, 10.944]]}, "run_times": ["melt and quench of 2 cells with the learned potential PET-MAD, 64 runs (166 atoms): 2,033 to 5,588 s each on 4 vCPUs (AMD EPYC, Intel Xeon).", "r²SCAN relaxation, 128 runs (166 atoms): 487 to 14,001 s each on 16 vCPUs (AMD EPYC, Intel Xeon).", "HSE06 single point, 4 runs (166 atoms): 531 to 1,068 s each on 16 vCPUs (AMD EPYC, Intel Xeon)."]}